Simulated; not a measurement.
{"formula": "Mg7Zn", "space_group": "I4/mmm", "property": "orbital make-up of the electronic states", "method": {"name": "r²SCAN, with Löwdin's projections of the states", "program": "our DFT code", "known_error": "In our tests on 61 crystals, our DFT code and VASP agreed within 0.05 eV on a centre and 1 point on a share nine times in ten, but another choice of orbitals often changes a share by 10 to 60% of itself, and typically moves a centre by 0.1 eV, or by 0.3 for an early metal's d and 0.7 for a metal's p."}, "notes": ["Our DFT code projects the states on free atoms' orbitals, made orthogonal by Löwdin's method, and our own script averages over energy, so counts and shares are approximate.", "A shell's centre is the mean energy of the middle 80% of its filled states, over all its element's atoms, and its marks are the means around their 10% and 90% points. Its count includes its share of the bonds, so a formally empty shell has one too.", "In our tests against measurement (in arXiv:1505.05245 and arXiv:2007.11150), r²SCAN put the d states of Zn and Cd 1.6 to 3.2 eV too high.", "Energies are from the Fermi level, and states are counted down to −17 eV. A shell may have gaps between its marks, so its centre is a mean and needn't be a level. Weight in a distant band can pull a mark far out, and the centre too.", "Densities of states are of both spins, and are converged to about 5%, except beside narrow peaks and in dips. Those at the Fermi level are averaged over about 0.1 eV, so beside a steep edge they take in its tail."], "caution": "Some of these results are doubtful; see the notes after them.", "values": {"filled_shells": {"Zn 3d": {"electrons_per_atom": 10.0, "centre_eV": -7.4, "lower_mark_eV": -7.4, "upper_mark_eV": -7.3}}, "states_at_the_fermi_level_per_eV_per_atom": 0.38, "mean_states_per_eV_per_atom_in_ranges_from_the_fermi_level": {"−1.5 to 0 eV": 0.36, "−0.3 to 0 eV": 0.39, "0 to 0.3 eV": 0.39, "0 to 1.5 eV": 0.4}, "shares_at_the_fermi_level_percent": {"the rest": 100}, "states_at_the_fermi_level_per_eV_per_atom_of_its_element": {"Zn 3d": 0.005}}, "structure": {"cell": {"a": 4.448, "c": 17.198}, "sites": [["Mg", "2a", 0, 0, 0], ["Mg", "4e", 0, 0, 0.2486], ["Mg", "8g", 0, 0.5, 0.1182], ["Zn", "2b", 0, 0, 0.5]], "relaxed_in": "r²SCAN", "starting_structure": "a calculated one from the Alexandria database"}, "ground_state": {"method": "r²SCAN", "program": "our DFT code", "energy_above_hull_meV_per_atom": 43, "magnetic_order": "none"}, "notes_on_the_results": {"notes": ["Within 1.5 eV of the Fermi level the density of states, per eV and atom and averaged over about 0.1 eV, is highest (0.44) at +1.40 eV. Within 1.5 eV of the Fermi level it is lowest (0.33) at −1.35 eV.", "The rest of the states lies in shells that aren't named, such as most elements' outer s, or in no orbital, as between the atoms. At the Fermi level it is so large that the named shells are a poor description. Most metals' empty p shells aren't projected on, so their neighbours' counts and shares take in part of that weight."]}, "run_times": {"this_property": ["Our DFT code, r²SCAN single point with density of states (8 atoms, 8×8×8 k-mesh, 15×15×15 k-mesh for the density of states): 12 s on 16 vCPUs (AMD EPYC)."]}}